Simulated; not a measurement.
{"formula": "Y3Si2O8Cl", "space_group": "Pnma", "property": "Bader charges", "method": {"name": "r²SCAN, with Bader's analysis of the density", "program": "our DFT code", "known_error": "In our tests on over 100 crystals, our DFT code's and VASP's mean charges of an element differed by 0.01 e in the median, and by about 0.3 e at most, in perchlorates, where our DFT code's match a calculation with all the electrons."}, "notes": ["A Bader charge is not an oxidation state: in a salt it's usually smaller, and in an alloy it also counts how the atoms share the space.", "Our own script averages the atoms' charges, and gives any maximum of the density on a bond between two like atoms of a non-metal or metalloid to those atoms.", "The remaining notes are on the crystal's structure and ground state.", "The gap in r²SCAN is typically 20 to 30% too narrow, by our tests."], "caution": "The crystal's structure or ground state is in some doubt; see the notes after the results.", "structure": {"cell": {"a": 6.854, "b": 17.755, "c": 6.182}, "sites": [["Y", "4c", 0.2074, 0.25, 0.1163], ["Y", "8d", 0.0136, 0.5903, 0.3725], ["Si", "8d", 0.0225, 0.5997, 0.8785], ["O", "8d", 0.0112, 0.5306, 0.7098], ["O", "8d", 0.0331, 0.6759, 0.725], ["O", "8d", 0.1684, 0.1178, 0.9689], ["O", "8d", 0.1961, 0.5947, 0.0537], ["Cl", "4c", 0.4591, 0.25, 0.7622]], "relaxed_in": "r²SCAN", "starting_structure": "a measured one from the Crystallography Open Database"}, "values": {"mean_charges_e": {"Y": 2.3, "Si": 3.31, "O": -1.59, "Cl": -0.78}, "mean_basin_volumes_Å3": {"Y": 12.5, "Si": 2.8, "O": 14.9, "Cl": 26.1}}, "ground_state": {"method": "r²SCAN", "program": "our DFT code", "energy_above_hull_meV_per_atom": 0, "magnetic_order": "none"}, "notes_on_the_results": {"notes": ["The remaining notes are on the crystal's structure and ground state.", "Learned potentials relaxed some other structures of this formula and put them higher, and DFT didn't calculate them, so one may still be lower."]}, "run_times": {"this_property": ["Our DFT code, r²SCAN single point with Bader charges (56 atoms, 60 k-points): 32 s on 16 vCPUs (AMD EPYC)."]}}